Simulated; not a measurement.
{"formula": "Ba2Pd6GeBi", "space_group": "C2/m", "property": "optical response and colour of a metal", "method": {"name": "r²SCAN", "program": "dft", "known_error": "In our tests on 21 metals, its reflectance near 633 nm missed the measured one by 4 percentage points in the median, but by 19 to 28 in copper, TiN and AuAl₂, and in an earlier test by 38 in VN."}, "notes": ["The spectrum is that of independent particles, without local fields or spin–orbit coupling. The free electrons' damping isn't calculated, but taken as 0.1 eV. The transitions between bands are smeared by 0.1 eV, and their lifetimes, which would smooth peaks and dips, are left out.", "A reflectance is a flat surface's at normal incidence, and the colour is that of its mirror reflection in daylight. They and ε are means over polarisations. The film is free-standing and has that mean ε, and the sunlight is AM1.5G. The sphere is far smaller than the wavelength, and a value for a range is a mean over photon energy.", "The lowest plasmon is taken as the first energy at which ε₁ rises through zero with an ε₂ under 2, or under 5 if that zero is sharp. The strongest peak of energy loss can lie far higher. Over 8 eV ε₁ often grazes zero, so the plasmon can be many eV wide, and another zero could have counted. Its energy hasn't been tested against measurement."], "structure": {"cell": {"a": 12.269, "b": 5.762, "c": 8.576, "beta": 129.02}, "sites": [["Ba", "4i", 0.2558, 0, 0.7152], ["Pd", "4i", 0.2442, 0, 0.112], ["Pd", "8j", 0.0288, 0.2435, 0.7912], ["Ge", "2a", 0, 0, 0], ["Bi", "2d", 0, 0.5, 0.5]], "relaxed_in": "r²SCAN", "starting_structure": "a calculated one from the Alexandria database"}, "values": {"unscreened_plasma_energy_of_free_electrons_eV": 2.73, "least_unscreened_plasma_energy_over_polarisations_eV": 2.09, "polarisation_of_plasmon_and_onset": "in the direction in which the crystal conducts best", "lowest_plasmon_eV": 9.09, "interband_onset_eV": null, "reflectance_percent": {"450 nm": 51, "550 nm": 51, "633 nm": 50, "650 nm": 50}, "permittivity_at_633_nm": {"ε1": 2.1, "ε2": 18}, "interband_ε2": {"0.5 eV": 47, "0.75 eV": 29, "1 eV": 19, "1.25 eV": 19, "1.5 eV": 17, "2 eV": 18, "3 eV": 9.0, "5 eV": 4.9}, "colour_CIELAB": {"L*": 76, "a*": -1, "b*": 0, "C*": 1}, "sunlight_absorbed_by_an_opaque_piece_percent": 48, "daylight_through_a_10_nm_film_percent": 28, "width_of_hyperbolic_range_eV": 0.0, "absorption_of_a_small_sphere_in_water_um2_per_um3": {"400 to 700 nm": 20, "700 to 1350 nm": 7.1}, "mean_interband_ε2_from_800_to_2500_nm": 24}, "ground_state": {"method": "r²SCAN", "program": "dft", "energy_above_hull_meV_per_atom": 33, "magnetic_order": "none"}, "notes_on_the_results": {"notes": ["The free electrons' plasma energy is 2.73 eV (3.1 at 24° from c, 2.9 along b and 2.1 at 15° from a). The plasmon is given for light polarised in the direction in which the crystal conducts best. That polarisation's ε₁ first rises through zero at 1.04 eV, but with an ε₂ of 23 that is too damped to count as a plasmon. The lowest zero that is sharp, or has little loss, is the plasmon at 9.09 eV.", "For light polarised in the direction in which the crystal conducts best, the ε₂ of the transitions between bands is already over 1 at 0.3 eV, the lowest energy that is looked at, so no onset is given. A clear window, in which it stays under 1 just above the plasmon, is looked for only where the plasmon lies under 5 eV.", "At 633 nm, by axis, ε is −2.8 + 21i along c, 2.7 + 14i along b and 6.4 + 19i perpendicular to the bc plane. Depending on the polarisation, the reflectance runs from 45 to 57%, a contrast of 11 points by the unrounded values.", "The absorption of a small sphere of it in water has no strong, clear peak between 0.5 and 5 eV, but rises to 72 μm² per μm³ by 5 eV. The sphere's plasmon needs ε₁ near −3.5 and a small ε₂.", "From 4.71 eV to 7.91 eV, ε₁ is negative for one polarisation and positive for another, and that is the widest of several such stretches. But to count as hyperbolic it has to be larger in size than ε₂ in both, and no such range is 0.05 eV wide. Within that stretch it comes nearest at 6.53 eV, where ε is −0.57 + 3.5i at 12° from c and 0.59 + 3.7i along b."]}, "run_times": {"this_property": ["r²SCAN single point with independent-particle optics (10 atoms, 288 k-points, 144-point k-mesh for the optics, 185 bands, k·p interpolation between the k-points): 65 s on 16 vCPUs (AMD EPYC)."]}}